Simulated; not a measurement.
{"formula": "CsRb2Sb2Br9", "space_group": "P-3m1", "property": "orbital make-up of the electronic states", "method": {"name": "r²SCAN+rVV10, with Löwdin's projections of the states", "program": "our DFT code", "known_error": "In our tests on 61 crystals, our DFT code and VASP agreed within 0.05 eV on a centre and 1 point on a share nine times in ten, but another choice of orbitals often changes a share by 10 to 60% of itself, and typically moves a centre by 0.1 eV, or by 0.3 for an early metal's d and 0.7 for a metal's p."}, "notes": ["Our DFT code projects the states on free atoms' orbitals, made orthogonal by Löwdin's method, and our own script averages over energy, so counts and shares are approximate.", "A shell's centre is the mean energy of the middle 80% of its filled states, over all its element's atoms, and its marks are the means around their 10% and 90% points. Its count includes its share of the bonds, so a formally empty shell has one too.", "Energies are from the valence-band top, and states are counted down to −17 eV. A shell may have gaps between its marks, so its centre is a mean and needn't be a level. Weight in a distant band can pull a mark far out, and the centre too.", "The shares of the highest filled and the lowest empty state are means over any states that are degenerate with them. Those within 0.3 eV can differ, since a flatter band nearby can outweigh that state.", "The rest of the states lies in shells that aren't named, such as most elements' outer s, or in no orbital, as between the atoms. Most metals' empty p shells aren't projected on, so their neighbours' counts and shares take in part of that weight.", "The empty d shell of Cs isn't projected on, so the other atoms' shares take in part of that weight.", "These states are calculated without spin–orbit coupling, which would split Br 4p, Cs 5p, Rb 4p and Sb 5p.", "The remaining notes are on the crystal's structure and ground state.", "The gap of a halide in r²SCAN+rVV10 is typically 25 to 35% too narrow, by our tests.", "With spin–orbit coupling a gap in r²SCAN+rVV10 is usually too narrow, so it needn't be nearer the real one than the gap without."], "structure": {"cell": {"a": 7.782, "c": 9.584}, "sites": [["Cs", "1a", 0, 0, 0], ["Rb", "2d", "1/3", "2/3", 0.333], ["Sb", "2d", "1/3", "2/3", 0.8072], ["Br", "3e", 0.5, 0, 0], ["Br", "6i", 0.1673, 0.8327, 0.6568]], "relaxed_in": "r²SCAN+rVV10", "starting_structure": "a calculated one, made by putting other elements into a structure from the Materials Project or the Crystallography Open Database and relaxing it with the learned potential PET-OMat"}, "values": {"filled_shells": {"Cs 5p": {"electrons_per_atom": 6.0, "centre_eV": -7.92, "lower_mark_eV": -8.0, "upper_mark_eV": -7.9}, "Rb 4p": {"electrons_per_atom": 6.0, "centre_eV": -10.77, "lower_mark_eV": -10.8, "upper_mark_eV": -10.7}, "Sb 5s": {"electrons_per_atom": 1.9, "centre_eV": -8.04, "lower_mark_eV": -12.6, "upper_mark_eV": -0.7}, "Sb 5p": {"electrons_per_atom": 2.2, "centre_eV": null, "lower_mark_eV": null, "upper_mark_eV": -2.9}, "Br 4p": {"electrons_per_atom": 5.5, "centre_eV": -2.5, "lower_mark_eV": -4.4, "upper_mark_eV": -1.5}}, "shares_within_0.3_eV_of_the_valence_band_top_percent": {"Br 4p": 72, "Sb 5s": 25, "Sb 5p": 2, "the rest": 1}, "shares_within_0.3_eV_of_the_conduction_band_bottom_percent": {"Sb 5p": 64, "Br 4p": 25, "Sb 5s": 1, "the rest": 10}, "shares_of_the_highest_filled_state_percent": {"Br 4p": 72, "Sb 5s": 27, "the rest": 1}, "shares_of_the_lowest_empty_state_percent": {"Sb 5p": 63, "Br 4p": 23, "Sb 5s": 2, "the rest": 12}}, "ground_state": {"method": "r²SCAN+rVV10", "program": "our DFT code", "energy_above_hull_meV_per_atom": 9, "magnetic_order": "none"}, "notes_on_the_results": {"notes": ["Part of Sb 5p lies far down, among the s bands, which pull its lower mark down to −14.1 eV, and can pull its centre too, which comes out at −5.21 eV, so neither is given as a value.", "The highest energy at which Cs 5p holds most of the states is −7.84 eV, and the next band begins 2.75 eV above that. The highest energy at which Rb 4p holds most of the states is −10.74 eV, and the next band begins 1.05 eV above that."]}, "run_times": {"this_property": ["Our DFT code, r²SCAN+rVV10 single point with density of states (14 atoms, 48 k-points, 486-point k-mesh for the density of states): 12 s on 16 vCPUs (AMD EPYC)."]}}